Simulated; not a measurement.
{"formula": "Cs2TbHoS4", "space_group": "P-3m1", "property": "relaxed structure and formation energy", "method": {"name": "r²SCAN+rVV10", "program": "our DFT code"}, "notes": ["A learned potential took the relaxation's first steps, and DFT finished it. No distortion of lower symmetry was looked for, except any that an order of spins or orbitals brings, so the crystal may be unstable against one.", "The hull is built from a list of measured and predicted phases of these elements, in the same method. Most of those were relaxed by a learned potential and then loosely by DFT, which in a few left the potential's cell as it was.", "A label such as S1 counts that element's sites, in the structure's order.", "The formation energy is relative to bcc Cs, hcp Tb (taken without spin, though weak 5d moments would lower that metal by about 20 meV per atom in r²SCAN with 4f frozen), hcp Ho (taken without spin, though weak 5d moments would lower that metal by about 20 meV per atom in r²SCAN with 4f frozen) and orthorhombic S₈.", "Our list of phases has no other structure of this formula, so none was compared.", "Tb and Ho are calculated as trivalent, with their 4f electrons held in the core, so those moments and levels are left out. Their PAW files are pslibrary's, regenerated with an added f projector that was set by agreement with VASP.", "Holding 4f in the core leaves false steps in formation energy from one lanthanide to the next. The energy above the hull mostly cancels these steps. A frozen 4f shell overstates the lanthanides' contraction. In our r²SCAN tests against measured cells, insulators' volumes were typically 2% too large with Pr or Nd and 1 to 2% too small with Dy to Tm, against 0.5% too large with Y, La or Lu.", "The gap in r²SCAN+rVV10 is usually too narrow, but the 4f levels that are left out, above all Pr's and Tb's, can really lie inside a wide gap, and make the real one narrower still."], "structure": {"cell": {"a": 4.052, "c": 16.009}, "sites": [["Cs", "2d", "1/3", "2/3", 0.2509], ["Tb", "1a", 0, 0, 0], ["Ho", "1b", 0, 0, 0.5], ["S", "2d", "1/3", "2/3", 0.5907], ["S", "2d", "1/3", "2/3", 0.9074]], "relaxed_in": "r²SCAN+rVV10", "before_relaxation": {"source": "a calculated one from the Open Quantum Materials Database", "space_group": "P-3m1", "cell": {"a": 4.097, "c": 16.052}, "sites": [["Cs", "2d", "1/3", "2/3", 0.2501], ["Tb", "1a", 0, 0, 0], ["Ho", "1b", 0, 0, 0.5], ["S", "2d", "1/3", "2/3", 0.5905], ["S", "2d", "1/3", "2/3", 0.9081]]}}, "values": {"formation_energy_eV_per_atom": -2.179, "energy_above_hull_meV_per_atom": 0, "band_gap_eV": 2.48, "gap_is_direct": false, "least_direct_gap_eV": 3.08, "density_g_per_cm3": 5.24, "volume_Å3_per_atom": 28.45, "magnetic_order_without_4f_moments": "none", "dimensions_of_bonding": 3, "is_polar": false, "nearest_neighbours_Å": {"Ho–S": 2.75, "Tb–S": 2.77, "Cs–S": 3.45}, "neighbours": {"Cs": "6 S at 3.45 Å [distorted CsS₆ trigonal prism]", "Tb": "6 S at 2.77 Å [TbS₆ octahedron, angles 86 to 94°]", "Ho": "6 S at 2.75 Å [HoS₆ octahedron, angles 85 to 95°]", "S1": "3 Ho at 2.75 Å and 3 Cs at 3.45 Å", "S2": "3 Tb at 2.77 Å and 3 Cs at 3.45 Å"}, "lowest_mixture_of_other_formulas": [{"formula": "CsHoS2", "space_group": "P6_3/mmc", "share_of_atoms": 0.5, "formation_energy_eV_per_atom": -2.181, "structure_is_from": "the Materials Project"}, {"formula": "CsTbS2", "space_group": "P6_3/mmc", "share_of_atoms": 0.5, "formation_energy_eV_per_atom": -2.178, "structure_is_from": "the Materials Project"}], "energy_above_that_mixture_meV_per_atom": 0}, "notes_on_the_results": {"notes": ["Through its 6 S, Tb shares edges with 6 Tb. Through its 6 S, Ho shares edges with 6 Ho. That count leaves out Cs.", "No moments survive from a start with parallel spins.", "The band gap is indirect, from Γ to M. The least direct gap lies at M."], "on_the_method": {"known_error": "On compounds with a large volume per atom in our tests, it missed measured formation enthalpies by 0.06 eV per atom and volumes by 1.7% on average. Its competing phases and elements may have used any of our builds. Put on one zero, their energies agreed within 0.13 meV per atom in nine of ten, but about one magnetic run in fifty ended in another state."}}, "run_times": {"relaxation_and_ground_state": ["The learned potential PET-OMat, first guess at the structure, which DFT may not use (8 atoms): 8 s on 4 vCPUs (AMD EPYC).", "Our DFT code, r²SCAN+rVV10 single point, 2 runs (8 atoms): 9 s (225 k-points) and 16 s (72 k-points, spin-polarised) on 4 vCPUs (Intel Xeon).", "Our DFT code, r²SCAN+rVV10 relaxation (8 atoms, 72 k-points, 5 steps): 13 s on 4 vCPUs (Intel Xeon).", "Our DFT code, r²SCAN+rVV10 single point with band energies, 2 runs (8 atoms, 72 k-points): 8 s (bands at 11 k-points) and 13 s (bands at 59 k-points) on 4 vCPUs (Intel Xeon).", "Together these used 4.5 vCPU-minutes."]}}